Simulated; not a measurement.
{"formula": "PbCu2O2", "space_group": "C2/c", "property": "relaxed structure and ground state", "method": {"name": "MS2", "program": "VASP 6.6.1", "in_general": "The crystal is relaxed with density functional theory in VASP, a plane-wave PAW code, using MS2, a meta-GGA functional, with spin. DFT starts from a learned potential's guess (PET-MAD or PET-OMat) where that lies near the starting structure, and from the starting structure too where the guess goes far. A few collinear magnetic orders are tried wherever a moment survives, and the relaxation keeps the starting symmetry unless such an order lowers it. All this is at 0 K, for perfectly ordered crystals, without zero-point energy, spin–orbit coupling, a Hubbard U or long-range dispersion forces. VASP gives the energies, forces and stresses, and our own optimiser moves the atoms and the cell, with the stress corrected for the finite cutoff. In our tests, runs on one structure settled in states up to 0.17 eV per atom apart, and volumes were up to 8% too small.", "caveats": ["Spin–orbit coupling, which is left out, may narrow or close this gap. In our tests on 186 insulators with lead, pooled over methods from PBE and r²SCAN to hybrids and G₀W₀, it took 0.3 eV off the gap in the median, and up to 1.4."]}, "structure": {"cell": {"a": 8.013, "b": 8.229, "c": 6.043, "beta": 132.89}, "sites": [["Pb", "4e", 0, 0.3847, 0.25], ["Cu", "4a", 0, 0, 0], ["Cu", "4c", 0.25, 0.25, 0], ["O", "8f", 0.1747, 0.1816, 0.2126]], "relaxed_in": "MS2", "starting_structure": "a measured one from the Crystallography Open Database", "before_relaxation": {"space_group": "C2/c", "cell": {"a": 8.222, "b": 8.289, "c": 6.015, "beta": 132.62}, "sites": [["Pb", "4e", 0, 0.3725, 0.25], ["Cu", "4a", 0, 0, 0], ["Cu", "4c", 0.25, 0.25, 0], ["O", "8f", 0.1708, 0.1833, 0.2101]]}}, "values": {"volume_Å3_per_atom": 14.6, "density_g_per_cm3": 8.33, "formation_energy_eV_per_atom": -0.637, "band_gap_eV": 0.42, "least_direct_gap_eV": 0.61, "magnetic_order": "none"}, "measured": ["Measured at an unlisted temperature: a = 8.222 Å, b = 8.289 Å, c = 6.015 Å and β = 132.62° (Szillat and Teske, Zeitschrift für anorganische und allgemeine Chemie 620, 1307, 1994; COD 1535315). The relaxed volume is 3.2% smaller. In the measured cell, the relaxed fractional coordinates put every atom within 0.11 Å of its measured place."], "notes_on_the_results": {"notes": ["Relaxed PbCu₂O₂: space group C2/c, 10 atoms in the primitive cell, 14.60 Å³ per atom, 8.33 g/cm³", "Neighbours: Pb has 4 O (2 at 2.29 and 2 at 2.47 Å) [PbO₄, all to one side, with angles of 78, 83, 86 and 154°]. Cu1 has 2 O at 1.84 Å (180° apart) and 2 Cu at 2.87 Å. Cu2 has 2 O at 1.84 Å (180° apart) and 6 Cu (2 at 2.87, 2 at 2.95 and 2 at 3.02 Å). O has 2 Cu at 1.84 Å (102° apart) and 2 Pb at 2.29 and 2.47 Å. The shortest Pb–Cu distance is 3.32 Å and Pb–Pb 3.57 Å.", "Formation energy: −0.637 eV per atom, from fcc Pb (space group Fm-3m), fcc Cu (space group Fm-3m) and O₂ molecules.", "Magnetism: no moments survive from a start with parallel spins.", "Band gap (MS2): 0.42 eV, indirect, from the zone-boundary point k = (0.5, 0.5, −0.5) to the zone-boundary point k = (0, 1, 0). The least direct gap is 0.61 eV, at the zone-boundary point k = (0, 1, 0). Spin–orbit coupling, which is left out, may narrow or close this gap. In our tests on 186 insulators with lead, pooled over methods from PBE and r²SCAN to hybrids and G₀W₀, it took 0.3 eV off the gap in the median, and up to 1.4. Here k is in the reciprocal axes of the conventional cell."]}, "run_times": {"this_calculation": ["VASP, MS2 single point (10 atoms, 32 k-points, spin-polarised, light settings): 5.4 min on 4 vCPUs (AMD EPYC).", "VASP, MS2 single point, 2 runs (10 atoms): 3.0 min (144 k-points) and 3.8 min (192 k-points) on 16 vCPUs (AMD EPYC).", "The learned potential PET-OMat, finite-difference Hessian to precondition DFT's relaxation (10 atoms): 9 s on 4 vCPUs (AMD EPYC).", "VASP, MS2 relaxation (10 atoms, 4×4×4 k-mesh, 4 steps): 8.5 min on 16 vCPUs (AMD EPYC).", "VASP, MS2 single point with band energies (10 atoms, 144 k-points, bands at 325 k-points): 13 min on 16 vCPUs (AMD EPYC).", "Together these used 7.9 vCPU-hours."]}}